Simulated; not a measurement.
{"fragment": "SiH3CH3", "formula": "SiCH6", "face": "Ni(111)", "about": "Part of a network of reactions for the thermal atomic layer deposition of Ni on itself. The slab was cut from the crystal at rev-vdW-DF2's lattice (a = 3.497 Å), and is 6.1 Å thick, with its lowest 50% of atoms held. It's a magnet in rev-vdW-DF2, with up to 0.7 μB on an atom, and the learned potentials that proposed its structures take no spin. In rev-vdW-DF2's tests of this slab with Cl, CO and an adatom, a finer k-mesh than the energies' moved an energy of adsorption by up to 0.01 eV (0.8%), a wider cell (where the site was the same) by 0.007 eV (0.4%), and more held layers by 0.01 eV (0.6%), where the percentages are of those energies' mean size. r²SCAN+rVV10 makes the clean slab a stronger magnet than rev-vdW-DF2 does (0.81 μB an atom against 0.65), and can stand apart on it: counted from CH₄ and H₂, it puts a C atom 0.48 eV higher, against at most 0.13 on the pure metals without spin.", "method": "Plane-wave PAW DFT. rev-vdW-DF2 made the structures and vibrations, from starts that learned potentials proposed, and r²SCAN+rVV10, optB88-vdW and RPBE are single points on those structures. optB88-vdW is close kin to rev-vdW-DF2, so their agreement shows little, and RPBE has no dispersion, so it binds large fragments too weakly. A star marks what is adsorbed. Each fragment is alone in its cell on a clean face, where a film that grows is crowded and rough. Energies are electronic, with no zero-point energy unless they say so. The slab is Ni64, with its lowest 32 atoms held, in a cell of 0.85 nm² by 25 Å, with a dipole correction. Its k-mesh is 2×2 shifted for structures and 3×3 shifted for energies, which are extrapolated from a Gaussian smearing of 0.2 eV. Each energy had a search for lower electronic states. rev-vdW-DF2's also tested for a magnet, and the other methods have spin only where it found one. Free molecules and solids were relaxed in rev-vdW-DF2 too, in cells and meshes of their own, and each method has one cutoff for them and the slab. Atoms count as bonded within 1.22 times the sum of their covalent radii plus 0.1 Å, and hollows of different stacking aren't told apart. Wavenumbers are with the slab held still, so by the reduced mass the stretch of a bond to one of its atoms is too low, by up to about half where that atom is much the lighter.", "search": "The learned potential PET-MAD relaxed 40 starts, which were made by bringing the free molecule down onto the face, so a form that lies behind a barrier isn't among them. Another learned potential relaxed 96 more starts. DFT relaxed 4 of the proposed structures.", "known_errors": ["Against 9 binding energies of H, O and small molecules on Ru, Rh and Ir, derived from measurements, the mean absolute error was 0.33 eV (29% of the mean size) in rev-vdW-DF2, 0.49 (43%) in r²SCAN+rVV10, 0.33 (29%) in optB88-vdW and 0.29 (25%) in RPBE. In rev-vdW-DF2, all of them were too strong. RPBE's error is mostly that of NH₃ and two alkanes, which it binds too weakly or not at all. In rev-vdW-DF2, 7 differences between them of over 0.2 eV (0.61 on average) were 25% off, and 100% had the right sign. So rev-vdW-DF2 missed our pass mark (0.2 eV and 25%, with differences under 50% off and 85% right in sign). Trends between faces are barely tested. No measured case had a halogen, a precursor or a large ligand, or was on Mo or a compound.", "A random 75 early fragments were searched again, about three times as hard and from another seed. In rev-vdW-DF2 that found a state over 0.1 eV lower (3% of a mean formation energy) in 6 of them, by at most 0.8 eV. The larger ones among them had had about 50 to 65 starts on PET-MAD, where later ones have 112."], "first_starts_that_became_something_else_on_PET-MAD": {"SiCH3* + 3 H*": 32, "SiHCH3* + 2 H*": 8}, "outcome": "No minimum was found in which it stays whole. In rev-vdW-DF2 the lowest of its starts relaxed to SiCH3* + 3 H*.", "run_times": ["a search for a fragment's poses with the learned potential PET-MAD (72 atoms): 232 s on 16 vCPUs (AMD EPYC).", "relaxations with a learned potential, and not DFT (72 atoms): 18 s on one shared H100.", "rev-vdW-DF2 relaxation of a slab, 5 runs (64 to 72 atoms): 78 to 1,049 s each on 16 vCPUs (AMD EPYC, Intel Xeon).", "rev-vdW-DF2 single point on a slab, with a search for lower electronic states, 2 runs (64 atoms): 123 to 237 s each on 16 vCPUs (AMD EPYC).", "r²SCAN+rVV10 single point on a slab, with a search for lower electronic states (64 atoms): 859 s on 16 vCPUs (AMD EPYC).", "optB88-vdW single point on a slab, with a search for lower electronic states (64 atoms): 463 s on 16 vCPUs (Intel Xeon).", "RPBE single point on a slab, with a search for lower electronic states (64 atoms): 187 s on 16 vCPUs (Intel Xeon)."]}